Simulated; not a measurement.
{"material": "amorphous Si₉₂Al₈ oxide", "family": "silicate glasses and oxynitrides", "design": {"base": "Si", "second": "Al", "second_percent": 8, "third": null, "third_percent": 0, "fourth": null, "fourth_percent": 0, "nitrogen": 0}, "nominal_atomic_percent": {"Al": 2.7, "O": 66.22, "Si": 31.08}, "method": "One cell of this glass, which learned potentials quenched from the melt and DFT then relaxed. One cell's values scatter about the glass's. Springs kept the hot anions from pairing. So fast a quench leaves more disorder than a real glass has, and the composition may really crystallise or unmix. VASP then calculated the cells in r²SCAN+rVV10 at one k-point, without spin. A cell counts as relaxed if no force is over 0.15 eV/Å. A learned potential proposes how the ions follow a strain or a field, and directions in which it slides are pinned. That can leave one cell's modulus a fifth too high. The moduli are Voigt's averages, an upper bound. Neighbours are counted within 1.32 times the cation's usual distance to its three nearest anions, and their means are over the cations. The mean bond length averages each kind of bond's median. The formation energy is from the elements' crystals and molecules, whose runs had their own cutoff and k-meshes, with no correction. The electrons' responses are plain r²SCAN's. The spectrum is of independent electrons on a finer mesh, with the empty bands raised by HSE06's shift. Tauc's line is fitted where α is 30,000 to 200,000 per cm, and no gap is given where it ends well below the cells' lowest transitions. The index is at 633 nm, from ε∞ in a finite field, with that spectrum's dispersion.", "check_against_measurements": {"summary": "Against measurements on dense films and bulk glasses of oxides and oxynitrides, this method's mean error, and its root-mean-square error in a change, were: density 1% low and 5% (45 cases); Young's modulus 18% low and 21% (29 cases); index 1% high and 3% (34 cases); dielectric constant κ 3% low and 37% (76 cases); Tauc gap 13% low and 23% (31 cases, and 1 with no value). Over amorphous materials of all sorts, they were 1% high and 2% for 50 bond lengths, and 1% high and 13% for 53 coordination numbers. No formation energy or thermal conductivity was compared.", "properties": {"density": {"bar": "met", "least_change_taken_as_resolved": "12%"}, "Young's modulus": {"bar": "missed, with an error in a change of 21% (23% among films), against a bar of 11% and 64% for predicting no change", "least_change_taken_as_resolved": "26%"}, "refractive index": {"bar": "missed, with an error in a change of 4.1% among films, against a bar of 3.5% and 19% for predicting no change", "least_change_taken_as_resolved": "7%"}, "dielectric constant κ": {"bar": "missed, with an error in a change of 37% (45% among films), against a bar of 15% and 90% for predicting no change", "least_change_taken_as_resolved": "45%"}, "Tauc gap": {"bar": "missed, with an error in a change of 23%, against a bar of 9% and 39% for predicting no change", "least_change_taken_as_resolved": "26%"}, "mean bond length": {"bar": "missed, with an error in a change of 2.7% among films, against a bar of 2% and 22% for predicting no change", "least_change_taken_as_resolved": "4%"}, "mean coordination number": {"bar": "missed, with an error in a change of 13% (15% among films), against a bar of 10% and 69% for predicting no change", "least_change_taken_as_resolved": "17%"}}}, "atoms_in_the_cell": {"Al": 2, "O": 65, "Si": 31}, "density_g_per_cm3": 2.15, "youngs_modulus_gpa": 70.592, "mean_coordination": 4.0, "mean_bond_length_angstrom": 1.628, "formation_energy_ev_per_atom": -2.981, "static_dielectric_constant": 3.787, "refractive_index": 1.45, "tauc_gap_ev": 7.687, "bulk_modulus_gpa": 37.602, "shear_modulus_gpa": 29.733, "electronic_dielectric_constant": 2.083, "hse06_gap_between_levels_at_gamma_ev": 7.011, "failures": [], "structure_from_the_learned_potential": {"cubic_cell_side_angstrom": 11.495, "positions_angstrom": {"Al": [[7.773, 7.529, 10.638], [9.387, 10.626, 10.654]], "O": [[8.023, 7.652, 7.971], [7.234, 10.02, 2.379], [7.036, 1.986, 4.149], [1.345, 6.718, 10.561], [5.293, 7.435, 7.408], [1.204, 4.934, 1.46], [7.023, 7.469, 3.496], [0.672, 5.734, 8.234], [4.877, 6.245, 4.083], [0.182, 2.101, 6.741], [11.37, 7.127, 1.201], [2.599, 2.751, 7.563], [9.908, 4.066, 9.844], [7.834, 7.953, 0.793], [11.244, 6.455, 5.916], [3.461, 9.347, 7.29], [4.863, 3.567, 8.692], [2.033, 0.17, 7.294], [4.426, 2.441, 4.121], [8.849, 0.394, 3.213], [4.203, 0.571, 0.349], [7.4, 0.98, 1.056], [0.724, 9.178, 11.452], [6.283, 5.472, 1.913], [8.294, 3.202, 0.095], [5.781, 2.955, 1.922], [8.967, 6.318, 4.757], [1.61, 9.756, 9.045], [3.134, 6.997, 5.968], [4.987, 7.72, 1.873], [2.605, 4.624, 9.495], [11.004, 5.609, 3.34], [9.556, 5.493, 7.711], [10.41, 4.054, 5.35], [7.401, 4.176, 8.889], [2.85, 0.785, 2.726], [6.575, 9.677, 7.402], [2.955, 7.07, 8.556], [3.804, 4.648, 1.574], [8.97, 8.96, 9.967], [9.508, 1.661, 5.29], [6.44, 2.073, 10.212], [9.121, 10.338, 0.987], [6.342, 8.076, 9.775], [1.816, 0.046, 10.971], [9.298, 8.419, 3.037], [2.175, 1.603, 5.174], [8.179, 8.812, 5.405], [2.114, 3.216, 3.117], [8.365, 5.899, 10.761], [9.144, 10.012, 7.482], [5.635, 4.372, 11.091], [2.495, 7.734, 1.18], [10.641, 7.864, 8.11], [3.126, 2.17, 10.101], [3.158, 8.228, 3.678], [5.387, 0.483, 2.706], [7.654, 11.371, 5.623], [3.765, 11.241, 9.239], [2.413, 5.703, 3.686], [10.937, 10.898, 10.036], [10.107, 4.811, 0.973], [3.734, 10.004, 1.818], [8.598, 0.634, 10.368], [9.301, 2.945, 7.514]], "Si": [[3.699, 7.729, 7.298], [5.802, 6.705, 2.827], [2.437, 4.64, 2.451], [5.704, 2.0, 3.226], [6.475, 8.217, 8.18], [10.416, 5.576, 4.826], [1.742, 1.659, 6.72], [9.267, 8.647, 8.357], [3.376, 6.784, 4.398], [7.733, 1.734, 11.133], [5.363, 4.341, 1.199], [11.256, 5.608, 1.753], [10.265, 2.706, 6.24], [1.128, 7.68, 0.333], [3.576, 8.455, 2.123], [4.04, 0.072, 1.883], [3.263, 0.627, 10.529], [1.908, 6.043, 9.221], [7.859, 10.01, 6.449], [8.406, 7.735, 4.246], [0.884, 10.358, 10.366], [6.111, 3.589, 9.719], [2.886, 1.995, 3.806], [8.372, 8.97, 1.826], [8.062, 11.342, 1.935], [2.75, 10.505, 8.174], [10.901, 6.374, 7.502], [9.001, 4.185, 8.5], [8.243, 0.993, 4.603], [9.141, 4.556, 11.202], [3.282, 3.275, 8.937]]}}, "structure_relaxed_by_dft": {"cubic_cell_side_angstrom": 11.491, "positions_angstrom": {"Al": [[7.777, 7.524, 10.632], [9.381, 10.625, 10.646]], "O": [[8.018, 7.651, 7.97], [7.219, 10.002, 2.364], [7.043, 2.002, 4.145], [1.327, 6.722, 10.559], [5.287, 7.425, 7.414], [1.203, 4.929, 1.452], [7.028, 7.473, 3.49], [0.669, 5.727, 8.233], [4.877, 6.251, 4.08], [0.183, 2.091, 6.738], [11.363, 7.122, 1.212], [2.593, 2.76, 7.562], [9.906, 4.056, 9.837], [7.851, 7.932, 0.792], [11.246, 6.455, 5.912], [3.456, 9.34, 7.295], [4.853, 3.583, 8.687], [2.037, 0.177, 7.313], [4.429, 2.448, 4.114], [8.826, 0.375, 3.211], [4.225, 0.585, 0.352], [7.387, 0.978, 1.05], [0.697, 9.181, 11.452], [6.291, 5.464, 1.918], [8.285, 3.196, 0.085], [5.78, 2.947, 1.911], [8.97, 6.319, 4.757], [1.604, 9.757, 9.054], [3.129, 6.999, 5.965], [4.988, 7.708, 1.863], [2.593, 4.62, 9.509], [11.0, 5.59, 3.338], [9.551, 5.494, 7.711], [10.412, 4.053, 5.361], [7.398, 4.168, 8.883], [2.867, 0.787, 2.723], [6.567, 9.673, 7.398], [2.949, 7.063, 8.558], [3.805, 4.648, 1.578], [8.972, 8.959, 9.966], [9.513, 1.657, 5.277], [6.419, 2.073, 10.208], [9.11, 10.333, 0.979], [6.343, 8.081, 9.78], [1.831, 0.039, 10.98], [9.302, 8.426, 3.042], [2.191, 1.596, 5.181], [8.173, 8.812, 5.405], [2.112, 3.216, 3.123], [8.365, 5.894, 10.741], [9.136, 10.013, 7.48], [5.633, 4.377, 11.088], [2.493, 7.745, 1.169], [10.638, 7.863, 8.108], [3.129, 2.164, 10.092], [3.163, 8.231, 3.667], [5.407, 0.478, 2.716], [7.647, 11.375, 5.622], [3.775, 11.218, 9.252], [2.411, 5.707, 3.678], [10.931, 10.916, 10.037], [10.1, 4.802, 0.969], [3.753, 10.005, 1.802], [8.578, 0.625, 10.356], [9.294, 2.938, 7.508]], "Si": [[3.693, 7.721, 7.3], [5.808, 6.703, 2.825], [2.434, 4.637, 2.448], [5.71, 2.006, 3.224], [6.468, 8.216, 8.182], [10.417, 5.571, 4.826], [1.745, 1.658, 6.723], [9.264, 8.648, 8.355], [3.373, 6.789, 4.393], [7.716, 1.729, 11.12], [5.363, 4.34, 1.2], [11.25, 5.598, 1.752], [10.263, 2.698, 6.237], [1.117, 7.685, 0.337], [3.58, 8.457, 2.111], [4.06, 0.075, 1.883], [3.276, 0.625, 10.533], [1.9, 6.04, 9.227], [7.851, 10.013, 6.445], [8.409, 7.736, 4.247], [0.878, 10.363, 10.373], [6.102, 3.594, 9.713], [2.889, 1.996, 3.808], [8.374, 8.959, 1.823], [8.043, 11.332, 1.925], [2.75, 10.499, 8.184], [10.898, 6.373, 7.5], [8.997, 4.181, 8.493], [8.24, 0.995, 4.598], [9.135, 4.55, 11.193], [3.275, 3.28, 8.937]]}}, "run_times": ["melt and quench on the learned potential PET-MAD-S 1.6 (with VASP's single points, to correct its pressure), 6 runs (98 to 101 atoms): 4,566 to 6,691 s each on 4 vCPUs (AMD EPYC).", "r²SCAN+rVV10 relaxation in VASP, 6 runs (98 to 101 atoms): 237 to 413 s each on 16 vCPUs (AMD EPYC, Intel Xeon).", "r²SCAN response to a field in VASP, 4 runs (98 to 101 atoms): 972 to 2,317 s each on 16 vCPUs (AMD EPYC).", "r²SCAN response to a field in VASP (again, by damped steps, as the Born charges had missed their sum rule), 4 runs (98 to 101 atoms): 1,485 to 3,186 s each on 16 vCPUs (AMD EPYC).", "r²SCAN+rVV10 force constants in VASP, 4 runs (98 to 101 atoms): 339 to 681 s each on 16 vCPUs (AMD EPYC, Intel Xeon).", "r²SCAN+rVV10 elastic constants in VASP, 6 runs (98 to 101 atoms): 630 to 1,342 s each on 16 vCPUs (AMD EPYC, Intel Xeon).", "HSE06 levels in VASP, 4 runs (98 to 101 atoms): 115 to 207 s each on 16 vCPUs (AMD EPYC).", "r²SCAN optical spectrum in VASP, 4 runs (98 to 101 atoms): 418 to 1,076 s each on 16 vCPUs (AMD EPYC)."]}